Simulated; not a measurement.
{"formula": "Sr4Bi2N", "space_group": "Cmmm", "property": "plasma frequency and Fermi velocity", "method": {"name": "r²SCAN+rVV10", "program": "The DFT code and BoltzTraP2 26.3.1", "known_error": "In our tests on 28 metals, its plasma frequencies missed the measured ones by 13% in the median and were mostly too high, most of all in the magnets Fe and FeSn, at 1.7 and 2.6 times the measured."}, "notes": ["BoltzTraP2 interpolated the bands from 399 irreducible k-points. The sums over the Fermi surface are at 300 K, without spin–orbit coupling. The plasma frequency is Drude's, unscreened. All electrons are taken to have one mean free path λ, which isn't calculated. Correlations that make electrons heavier are left out."], "structure": {"cell": {"a": 5.277, "b": 16.115, "c": 5.018}, "sites": [["Sr", "2a", 0, 0, 0], ["Sr", "2c", 0.5, 0, 0.5], ["Sr", "4i", 0, 0.3385, 0], ["Bi", "4j", 0, 0.1506, 0.5], ["N", "2b", 0.5, 0, 0]], "relaxed_in": "r²SCAN+rVV10", "starting_structure": "a calculated one from the Alexandria database"}, "values": {"plasma_frequency_eV": 2.22, "rms_fermi_velocity_1e5_m_per_s": 3.27, "resistivity_times_mean_free_path_1e-16_ohm_m2": 36.4, "lowest_plasma_frequency_eV": 1.59, "highest_plasma_frequency_eV": 2.74, "resistivity_times_mean_free_path_along_best_axis_1e-16_ohm_m2": 27.2, "resistivity_times_mean_free_path_along_worst_axis_1e-16_ohm_m2": 81.8}, "ground_state": {"method": "r²SCAN+rVV10", "program": "dft", "energy_above_hull_meV_per_atom": 104, "magnetic_order": "none"}, "notes_on_the_results": {"notes": ["The plasma frequency is 2.74 eV along b, 2.18 along a and 1.59 along c, with a root mean square of 2.22. On their own k-mesh, these sums have 0.54 states per eV and atom at the Fermi level.", "The resistivity times λ is 27.2 × 10⁻¹⁶ Ω m² along b, 29.8 along a and 81.8 along c, with a harmonic mean of 36.4."]}, "run_times": {"this_property": ["r²SCAN+rVV10 single point with band energies, 5 runs (7 atoms, 224 k-points): from 10 s (bands at 68 k-points) to 28 s (bands at 320 k-points) on 16 vCPUs (Intel Xeon), summing to 91 s.", "BoltzTraP2, band interpolation and Boltzmann transport, 3 runs (7 atoms, 4 bands): from 2 s (68 irreducible k-points) to 3 s (399 irreducible k-points) on 4 vCPUs (Intel Xeon), summing to 8 s.", "Together these used 25 vCPU-minutes."]}}